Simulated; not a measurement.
{"series": "A film of a wurtzite-type crystal (0001), 10 cation planes thick, at the polar bulk's lattice, between W(110) electrodes", "what_changes": "the film", "about": "These values are gathered from the members' own records, and the series may have further members that aren't given here. A pair of members is compared in the methods that have both. The methods disagree on it if two put it in opposite orders, each by more than any stated margin, and it's otherwise too close to tell if one is within that margin. Signs are counted likewise. A percentage is null where the mean size is within the margin. Agreement between methods doesn't show that they're right.", "quantities": [{"quantity": "the electron barrier at the top electrode, with the polarisation pointing towards it, with HSE06's band edges, in eV", "methods_and_checks": ["Each is a shorted, periodic stack at 0 K, relaxed in r²SCAN+rVV10 in VASP from one domain, with interfaces that the learned potential PET-MAD proposed. The other methods are single points on that structure. The electrodes are strained onto the film, by amounts and in cells that can differ between members. An alloy is one ordered arrangement. A stack with an electrode of pure Fe, Co or Ni has collinear spin, and any other has no spin, even if it's magnetic. A barrier is the distance from the Fermi level to the film's band edge, extrapolated to its outermost cations along the straight line of the electrostatic potential at its middle's atoms, whose slope is the field. In a polar (001) fluorite that line is fitted with a tail from each face, which falls to 31% a plane, so its field is the one that the middle would have without the faces' distortions. The values with HSE06's edges are r²SCAN+rVV10's, moved by HSE06's shift of the edge in the film's bulk, so for one bulk their changes are r²SCAN+rVV10's own. These ideal interfaces miss our marks against measured ones, which are rough, oxidised and full of defects. Our 52 barriers with HSE06's edges are a mean of 0.6 eV (28%) off, counting three that we couldn't calculate as wholly wrong, and their changes between electrodes 0.47 eV (94%), with 71% of signs right. In GaN the Fermi level always came out too near the valence band, by up to 1.2 eV. In our own tests, HSE06 in the whole stack differed from its edges alone by a mean of 0.15 eV, and by up to 0.7 (25%). An electrode twice as thick moved two stacks' barriers by up to 0.07 eV (3%), and Quantum ESPRESSO matched VASP's PBEsol barriers to a mean of 0.01 eV (under 1%). Faces of nearly the same energy can have very different barriers, and the search can miss a lower one. Between HfO₂, Hf₀.₅Zr₀.₅O₂ and ZrO₂ on one electrode, beyond the usual shift between those films, 30% of the barriers differed by over 0.25 eV (14% of their mean), and the worst by 2.5 eV, which can reverse the change on switching. So such a difference may come from the face that was found, and not from the film or electrode."], "members": [{"member": "AlN", "note": "Its cell has 42 Å², with an electrode strained by up to 2%. It has doubts on the k-mesh.", "HSE06's edges on r²SCAN+rVV10's line-up": 3.07}, {"member": "Al₀.₆₇Sc₀.₃₃N", "note": "Its cell has 83 Å², with an electrode strained by up to 5%.", "HSE06's edges on r²SCAN+rVV10's line-up": 1.83}]}, {"quantity": "the electron barrier at the top electrode, with the polarisation pointing towards it, in eV", "methods_and_checks": ["Each is a shorted, periodic stack at 0 K, relaxed in r²SCAN+rVV10 in VASP from one domain, with interfaces that the learned potential PET-MAD proposed. The other methods are single points on that structure. The electrodes are strained onto the film, by amounts and in cells that can differ between members. An alloy is one ordered arrangement. A stack with an electrode of pure Fe, Co or Ni has collinear spin, and any other has no spin, even if it's magnetic. A barrier is the distance from the Fermi level to the film's band edge, extrapolated to its outermost cations along the straight line of the electrostatic potential at its middle's atoms, whose slope is the field. In a polar (001) fluorite that line is fitted with a tail from each face, which falls to 31% a plane, so its field is the one that the middle would have without the faces' distortions. These ideal interfaces miss our marks against measured ones, which are rough, oxidised and full of defects. Our 52 barriers with HSE06's edges are a mean of 0.6 eV (28%) off, counting three that we couldn't calculate as wholly wrong, and their changes between electrodes 0.47 eV (94%), with 71% of signs right. In GaN the Fermi level always came out too near the valence band, by up to 1.2 eV. In our own tests, HSE06 in the whole stack differed from its edges alone by a mean of 0.15 eV, and by up to 0.7 (25%). An electrode twice as thick moved two stacks' barriers by up to 0.07 eV (3%), and Quantum ESPRESSO matched VASP's PBEsol barriers to a mean of 0.01 eV (under 1%). Faces of nearly the same energy can have very different barriers, and the search can miss a lower one. Between HfO₂, Hf₀.₅Zr₀.₅O₂ and ZrO₂ on one electrode, beyond the usual shift between those films, 30% of the barriers differed by over 0.25 eV (14% of their mean), and the worst by 2.5 eV, which can reverse the change on switching. So such a difference may come from the face that was found, and not from the film or electrode."], "members": [{"member": "AlN", "note": "Its cell has 42 Å², with an electrode strained by up to 2%. It has doubts on the k-mesh.", "r²SCAN+rVV10": 2.98, "PBEsol": 2.5, "LDA": 2.58, "RPBE": 2.59, "TASK": 3.77}, {"member": "Al₀.₆₇Sc₀.₃₃N", "note": "Its cell has 83 Å², with an electrode strained by up to 5%.", "r²SCAN+rVV10": 1.49, "PBEsol": 1.22, "LDA": 1.17, "RPBE": 1.33, "TASK": 1.86}], "agreement": {"margin": 0.05, "all methods": {"on_each_member's_sign": {"agree": 2, "disagree": 0}, "on_each_pair's_order": {"agree": 1, "disagree": 0}}, "PBEsol against r²SCAN+rVV10": {"on_each_member's_sign": {"agree": 2, "disagree": 0}, "on_each_pair's_order": {"agree": 1, "disagree": 0}, "mean_difference": -0.375, "mean_absolute_difference_as_percent_of_the_mean_size": 16.8, "mean_absolute_difference_in_changes_between_members_as_percent_of_their_mean_size": 14.1}, "LDA against r²SCAN+rVV10": {"on_each_member's_sign": {"agree": 2, "disagree": 0}, "on_each_pair's_order": {"agree": 1, "disagree": 0}, "mean_difference": -0.36, "mean_absolute_difference_as_percent_of_the_mean_size": 16.1, "mean_absolute_difference_in_changes_between_members_as_percent_of_their_mean_size": 5.4}, "RPBE against r²SCAN+rVV10": {"on_each_member's_sign": {"agree": 2, "disagree": 0}, "on_each_pair's_order": {"agree": 1, "disagree": 0}, "mean_difference": -0.275, "mean_absolute_difference_as_percent_of_the_mean_size": 12.3, "mean_absolute_difference_in_changes_between_members_as_percent_of_their_mean_size": 15.4}, "TASK against r²SCAN+rVV10": {"on_each_member's_sign": {"agree": 2, "disagree": 0}, "on_each_pair's_order": {"agree": 1, "disagree": 0}, "mean_difference": 0.58, "mean_absolute_difference_as_percent_of_the_mean_size": 26.0, "mean_absolute_difference_in_changes_between_members_as_percent_of_their_mean_size": 28.2}}}, {"quantity": "the electron barrier at the top electrode, with the polarisation pointing away from it, with HSE06's band edges, in eV", "methods_and_checks": ["Each is a shorted, periodic stack at 0 K, relaxed in r²SCAN+rVV10 in VASP from one domain, with interfaces that the learned potential PET-MAD proposed. The other methods are single points on that structure. The electrodes are strained onto the film, by amounts and in cells that can differ between members. An alloy is one ordered arrangement. A stack with an electrode of pure Fe, Co or Ni has collinear spin, and any other has no spin, even if it's magnetic. A barrier is the distance from the Fermi level to the film's band edge, extrapolated to its outermost cations along the straight line of the electrostatic potential at its middle's atoms, whose slope is the field. In a polar (001) fluorite that line is fitted with a tail from each face, which falls to 31% a plane, so its field is the one that the middle would have without the faces' distortions. The values with HSE06's edges are r²SCAN+rVV10's, moved by HSE06's shift of the edge in the film's bulk, so for one bulk their changes are r²SCAN+rVV10's own. These ideal interfaces miss our marks against measured ones, which are rough, oxidised and full of defects. Our 52 barriers with HSE06's edges are a mean of 0.6 eV (28%) off, counting three that we couldn't calculate as wholly wrong, and their changes between electrodes 0.47 eV (94%), with 71% of signs right. In GaN the Fermi level always came out too near the valence band, by up to 1.2 eV. In our own tests, HSE06 in the whole stack differed from its edges alone by a mean of 0.15 eV, and by up to 0.7 (25%). An electrode twice as thick moved two stacks' barriers by up to 0.07 eV (3%), and Quantum ESPRESSO matched VASP's PBEsol barriers to a mean of 0.01 eV (under 1%). Faces of nearly the same energy can have very different barriers, and the search can miss a lower one. Between HfO₂, Hf₀.₅Zr₀.₅O₂ and ZrO₂ on one electrode, beyond the usual shift between those films, 30% of the barriers differed by over 0.25 eV (14% of their mean), and the worst by 2.5 eV, which can reverse the change on switching. So such a difference may come from the face that was found, and not from the film or electrode."], "members": [{"member": "AlN", "note": "Its cell has 42 Å², with an electrode strained by up to 2%. It has doubts on the k-mesh.", "HSE06's edges on r²SCAN+rVV10's line-up": 2.19}, {"member": "Al₀.₆₇Sc₀.₃₃N", "note": "Its cell has 83 Å², with an electrode strained by up to 5%.", "HSE06's edges on r²SCAN+rVV10's line-up": 1.3}]}, {"quantity": "the electron barrier at the top electrode, with the polarisation pointing away from it, in eV", "methods_and_checks": ["Each is a shorted, periodic stack at 0 K, relaxed in r²SCAN+rVV10 in VASP from one domain, with interfaces that the learned potential PET-MAD proposed. The other methods are single points on that structure. The electrodes are strained onto the film, by amounts and in cells that can differ between members. An alloy is one ordered arrangement. A stack with an electrode of pure Fe, Co or Ni has collinear spin, and any other has no spin, even if it's magnetic. A barrier is the distance from the Fermi level to the film's band edge, extrapolated to its outermost cations along the straight line of the electrostatic potential at its middle's atoms, whose slope is the field. In a polar (001) fluorite that line is fitted with a tail from each face, which falls to 31% a plane, so its field is the one that the middle would have without the faces' distortions. These ideal interfaces miss our marks against measured ones, which are rough, oxidised and full of defects. Our 52 barriers with HSE06's edges are a mean of 0.6 eV (28%) off, counting three that we couldn't calculate as wholly wrong, and their changes between electrodes 0.47 eV (94%), with 71% of signs right. In GaN the Fermi level always came out too near the valence band, by up to 1.2 eV. In our own tests, HSE06 in the whole stack differed from its edges alone by a mean of 0.15 eV, and by up to 0.7 (25%). An electrode twice as thick moved two stacks' barriers by up to 0.07 eV (3%), and Quantum ESPRESSO matched VASP's PBEsol barriers to a mean of 0.01 eV (under 1%). Faces of nearly the same energy can have very different barriers, and the search can miss a lower one. Between HfO₂, Hf₀.₅Zr₀.₅O₂ and ZrO₂ on one electrode, beyond the usual shift between those films, 30% of the barriers differed by over 0.25 eV (14% of their mean), and the worst by 2.5 eV, which can reverse the change on switching. So such a difference may come from the face that was found, and not from the film or electrode."], "members": [{"member": "AlN", "note": "Its cell has 42 Å², with an electrode strained by up to 2%. It has doubts on the k-mesh.", "r²SCAN+rVV10": 2.1, "PBEsol": 1.68, "LDA": 1.77, "RPBE": 1.73, "TASK": 2.85}, {"member": "Al₀.₆₇Sc₀.₃₃N", "note": "Its cell has 83 Å², with an electrode strained by up to 5%.", "r²SCAN+rVV10": 0.97, "PBEsol": 0.75, "LDA": 0.71, "RPBE": 0.83, "TASK": 1.3}], "agreement": {"margin": 0.05, "all methods": {"on_each_member's_sign": {"agree": 2, "disagree": 0}, "on_each_pair's_order": {"agree": 1, "disagree": 0}}, "PBEsol against r²SCAN+rVV10": {"on_each_member's_sign": {"agree": 2, "disagree": 0}, "on_each_pair's_order": {"agree": 1, "disagree": 0}, "mean_difference": -0.32, "mean_absolute_difference_as_percent_of_the_mean_size": 20.8, "mean_absolute_difference_in_changes_between_members_as_percent_of_their_mean_size": 17.7}, "LDA against r²SCAN+rVV10": {"on_each_member's_sign": {"agree": 2, "disagree": 0}, "on_each_pair's_order": {"agree": 1, "disagree": 0}, "mean_difference": -0.295, "mean_absolute_difference_as_percent_of_the_mean_size": 19.2, "mean_absolute_difference_in_changes_between_members_as_percent_of_their_mean_size": 6.2}, "RPBE against r²SCAN+rVV10": {"on_each_member's_sign": {"agree": 2, "disagree": 0}, "on_each_pair's_order": {"agree": 1, "disagree": 0}, "mean_difference": -0.255, "mean_absolute_difference_as_percent_of_the_mean_size": 16.6, "mean_absolute_difference_in_changes_between_members_as_percent_of_their_mean_size": 20.4}, "TASK against r²SCAN+rVV10": {"on_each_member's_sign": {"agree": 2, "disagree": 0}, "on_each_pair's_order": {"agree": 1, "disagree": 0}, "mean_difference": 0.54, "mean_absolute_difference_as_percent_of_the_mean_size": 35.2, "mean_absolute_difference_in_changes_between_members_as_percent_of_their_mean_size": 37.2}}}, {"quantity": "the upward polarisation in the film's middle, as a share of the bulk's at the same strain, after relaxing from the upward state", "methods_and_checks": ["Each is a shorted, periodic stack at 0 K, relaxed in r²SCAN+rVV10 in VASP from one domain, with interfaces that the learned potential PET-MAD proposed. The other methods are single points on that structure. The electrodes are strained onto the film, by amounts and in cells that can differ between members. An alloy is one ordered arrangement. A stack with an electrode of pure Fe, Co or Ni has collinear spin, and any other has no spin, even if it's magnetic. The barriers' changes on switching also miss our mark. Eight are a mean of 0.7 eV (130%) from measured ones, which is worse than guessing no change. SrRuO₃'s screening length on BaTiO₃ is 2.1 and 3.4 times two measured ones. An electrode twice as thick moved two stacks' changes by 0.05 eV (14 and 10%). Faces of nearly the same energy can have very different barriers, and the search can miss a lower one. Between HfO₂, Hf₀.₅Zr₀.₅O₂ and ZrO₂ on one electrode, beyond the usual shift between those films, 30% of the barriers differed by over 0.25 eV (14% of their mean), and the worst by 2.5 eV, which can reverse the change on switching. So such a difference may come from the face that was found, and not from the film or electrode."], "members": [{"member": "AlN", "note": "Its cell has 42 Å², with an electrode strained by up to 2%. It has doubts on the k-mesh.", "r²SCAN+rVV10": 1.01}, {"member": "Al₀.₆₇Sc₀.₃₃N", "note": "Its cell has 83 Å², with an electrode strained by up to 5%.", "r²SCAN+rVV10": 1.02}]}, {"quantity": "the top electrode's electron barrier with the polarisation pointing away from it, less that with it pointing towards it, in eV", "methods_and_checks": ["Each is a shorted, periodic stack at 0 K, relaxed in r²SCAN+rVV10 in VASP from one domain, with interfaces that the learned potential PET-MAD proposed. The other methods are single points on that structure. The electrodes are strained onto the film, by amounts and in cells that can differ between members. An alloy is one ordered arrangement. A stack with an electrode of pure Fe, Co or Ni has collinear spin, and any other has no spin, even if it's magnetic. A barrier is the distance from the Fermi level to the film's band edge, extrapolated to its outermost cations along the straight line of the electrostatic potential at its middle's atoms, whose slope is the field. In a polar (001) fluorite that line is fitted with a tail from each face, which falls to 31% a plane, so its field is the one that the middle would have without the faces' distortions. A cubic electrode on a perovskite starts from one registry in both polarities, and otherwise each polarity has its own lowest interfaces. A change in their bonding can outweigh the imperfect screening, and reverse the sign. The barriers' changes on switching also miss our mark. Eight are a mean of 0.7 eV (130%) from measured ones, which is worse than guessing no change. SrRuO₃'s screening length on BaTiO₃ is 2.1 and 3.4 times two measured ones. An electrode twice as thick moved two stacks' changes by 0.05 eV (14 and 10%). Faces of nearly the same energy can have very different barriers, and the search can miss a lower one. Between HfO₂, Hf₀.₅Zr₀.₅O₂ and ZrO₂ on one electrode, beyond the usual shift between those films, 30% of the barriers differed by over 0.25 eV (14% of their mean), and the worst by 2.5 eV, which can reverse the change on switching. So such a difference may come from the face that was found, and not from the film or electrode."], "members": [{"member": "AlN", "note": "Its cell has 42 Å², with an electrode strained by up to 2%. It has doubts on the k-mesh.", "r²SCAN+rVV10": -0.88, "PBEsol": -0.82, "LDA": -0.81, "RPBE": -0.86, "TASK": -0.92}, {"member": "Al₀.₆₇Sc₀.₃₃N", "note": "Its cell has 83 Å², with an electrode strained by up to 5%.", "r²SCAN+rVV10": -0.52, "PBEsol": -0.47, "LDA": -0.46, "RPBE": -0.5, "TASK": -0.56}], "agreement": {"margin": 0.05, "all methods": {"on_each_member's_sign": {"agree": 2, "disagree": 0}, "on_each_pair's_order": {"agree": 1, "disagree": 0}}, "PBEsol against r²SCAN+rVV10": {"on_each_member's_sign": {"agree": 2, "disagree": 0}, "on_each_pair's_order": {"agree": 1, "disagree": 0}, "mean_difference": 0.055, "mean_absolute_difference_as_percent_of_the_mean_size": 7.9, "mean_absolute_difference_in_changes_between_members_as_percent_of_their_mean_size": 2.8}, "LDA against r²SCAN+rVV10": {"on_each_member's_sign": {"agree": 2, "disagree": 0}, "on_each_pair's_order": {"agree": 1, "disagree": 0}, "mean_difference": 0.065, "mean_absolute_difference_as_percent_of_the_mean_size": 9.3, "mean_absolute_difference_in_changes_between_members_as_percent_of_their_mean_size": 2.8}, "RPBE against r²SCAN+rVV10": {"on_each_member's_sign": {"agree": 2, "disagree": 0}, "on_each_pair's_order": {"agree": 1, "disagree": 0}, "mean_difference": 0.02, "mean_absolute_difference_as_percent_of_the_mean_size": 2.9, "mean_absolute_difference_in_changes_between_members_as_percent_of_their_mean_size": 0.0}, "TASK against r²SCAN+rVV10": {"on_each_member's_sign": {"agree": 2, "disagree": 0}, "on_each_pair's_order": {"agree": 1, "disagree": 0}, "mean_difference": -0.04, "mean_absolute_difference_as_percent_of_the_mean_size": 5.7, "mean_absolute_difference_in_changes_between_members_as_percent_of_their_mean_size": 0.0}}}, {"quantity": "the top electrode's effective screening length, in Å", "methods_and_checks": ["Each is a shorted, periodic stack at 0 K, relaxed in r²SCAN+rVV10 in VASP from one domain, with interfaces that the learned potential PET-MAD proposed. The other methods are single points on that structure. The electrodes are strained onto the film, by amounts and in cells that can differ between members. An alloy is one ordered arrangement. A stack with an electrode of pure Fe, Co or Ni has collinear spin, and any other has no spin, even if it's magnetic. A barrier is the distance from the Fermi level to the film's band edge, extrapolated to its outermost cations along the straight line of the electrostatic potential at its middle's atoms, whose slope is the field. In a polar (001) fluorite that line is fitted with a tail from each face, which falls to 31% a plane, so its field is the one that the middle would have without the faces' distortions. The effective screening length is ε₀ times the barrier's change on switching, over the displacement field's. A cubic electrode on a perovskite starts from one registry in both polarities, and otherwise each polarity has its own lowest interfaces. A change in their bonding can outweigh the imperfect screening, and reverse the sign. The barriers' changes on switching also miss our mark. Eight are a mean of 0.7 eV (130%) from measured ones, which is worse than guessing no change. SrRuO₃'s screening length on BaTiO₃ is 2.1 and 3.4 times two measured ones. An electrode twice as thick moved two stacks' changes by 0.05 eV (14 and 10%). Faces of nearly the same energy can have very different barriers, and the search can miss a lower one. Between HfO₂, Hf₀.₅Zr₀.₅O₂ and ZrO₂ on one electrode, beyond the usual shift between those films, 30% of the barriers differed by over 0.25 eV (14% of their mean), and the worst by 2.5 eV, which can reverse the change on switching. So such a difference may come from the face that was found, and not from the film or electrode."], "members": [{"member": "AlN", "note": "Its cell has 42 Å², with an electrode strained by up to 2%. It has doubts on the k-mesh.", "r²SCAN+rVV10": -0.028}, {"member": "Al₀.₆₇Sc₀.₃₃N", "note": "Its cell has 83 Å², with an electrode strained by up to 5%.", "r²SCAN+rVV10": -0.021}]}, {"quantity": "the field along the polarisation, in MV/cm", "methods_and_checks": ["Each is a shorted, periodic stack at 0 K, relaxed in r²SCAN+rVV10 in VASP from one domain, with interfaces that the learned potential PET-MAD proposed. The other methods are single points on that structure. The electrodes are strained onto the film, by amounts and in cells that can differ between members. An alloy is one ordered arrangement. A stack with an electrode of pure Fe, Co or Ni has collinear spin, and any other has no spin, even if it's magnetic. A barrier is the distance from the Fermi level to the film's band edge, extrapolated to its outermost cations along the straight line of the electrostatic potential at its middle's atoms, whose slope is the field. In a polar (001) fluorite that line is fitted with a tail from each face, which falls to 31% a plane, so its field is the one that the middle would have without the faces' distortions. A cubic electrode on a perovskite starts from one registry in both polarities, and otherwise each polarity has its own lowest interfaces. A change in their bonding can outweigh the imperfect screening, and reverse the sign. The barriers' changes on switching also miss our mark. Eight are a mean of 0.7 eV (130%) from measured ones, which is worse than guessing no change. SrRuO₃'s screening length on BaTiO₃ is 2.1 and 3.4 times two measured ones. An electrode twice as thick moved two stacks' changes by 0.05 eV (14 and 10%). Faces of nearly the same energy can have very different barriers, and the search can miss a lower one. Between HfO₂, Hf₀.₅Zr₀.₅O₂ and ZrO₂ on one electrode, beyond the usual shift between those films, 30% of the barriers differed by over 0.25 eV (14% of their mean), and the worst by 2.5 eV, which can reverse the change on switching. So such a difference may come from the face that was found, and not from the film or electrode."], "members": [{"member": "AlN", "note": "Its cell has 42 Å², with an electrode strained by up to 2%. It has doubts on the k-mesh.", "r²SCAN+rVV10": 3.92, "PBEsol": 3.65, "LDA": 3.63, "RPBE": 3.84, "TASK": 4.08}, {"member": "Al₀.₆₇Sc₀.₃₃N", "note": "Its cell has 83 Å², with an electrode strained by up to 5%.", "r²SCAN+rVV10": 2.33, "PBEsol": 2.11, "LDA": 2.03, "RPBE": 2.22, "TASK": 2.5}], "agreement": {"margin": 0.3, "all methods": {"on_each_member's_sign": {"agree": 2, "disagree": 0}, "on_each_pair's_order": {"agree": 1, "disagree": 0}}, "PBEsol against r²SCAN+rVV10": {"on_each_member's_sign": {"agree": 2, "disagree": 0}, "on_each_pair's_order": {"agree": 1, "disagree": 0}, "mean_difference": -0.245, "mean_absolute_difference_as_percent_of_the_mean_size": 7.8, "mean_absolute_difference_in_changes_between_members_as_percent_of_their_mean_size": 3.1}, "LDA against r²SCAN+rVV10": {"on_each_member's_sign": {"agree": 2, "disagree": 0}, "on_each_pair's_order": {"agree": 1, "disagree": 0}, "mean_difference": -0.295, "mean_absolute_difference_as_percent_of_the_mean_size": 9.4, "mean_absolute_difference_in_changes_between_members_as_percent_of_their_mean_size": 0.6}, "RPBE against r²SCAN+rVV10": {"on_each_member's_sign": {"agree": 2, "disagree": 0}, "on_each_pair's_order": {"agree": 1, "disagree": 0}, "mean_difference": -0.095, "mean_absolute_difference_as_percent_of_the_mean_size": 3.0, "mean_absolute_difference_in_changes_between_members_as_percent_of_their_mean_size": 1.9}, "TASK against r²SCAN+rVV10": {"on_each_member's_sign": {"agree": 2, "disagree": 0}, "on_each_pair's_order": {"agree": 1, "disagree": 0}, "mean_difference": 0.165, "mean_absolute_difference_as_percent_of_the_mean_size": 5.3, "mean_absolute_difference_in_changes_between_members_as_percent_of_their_mean_size": 0.6}}}]}